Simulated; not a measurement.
{"formula": "InAl4Sb5", "space_group": "Imm2", "property": "effective masses", "method": {"name": "r²SCAN+rVV10 without spin–orbit coupling or phonons, as the bare bands' conductivity masses, averaged over each edge's carriers at 300 K", "program": "The DFT code and BoltzTraP2 26.3.1", "known_error": "In our tests against HSE06 with spin–orbit coupling, r²SCAN's mean masses were 8% off for the electrons of 12 semiconductors and 13% off for the holes of nine, which were mostly too light."}, "notes": ["A carrier's mass is the harmonic mean over directions.", "The distance to the next band is the least at one k-point, among the states within 0.1 eV of the edge.", "Spin–orbit coupling on its heavy atoms can change the masses markedly.", "Coordinates of k are in the reciprocal axes of the conventional cell.", "The remaining notes are on the crystal's structure and ground state.", "The gap in r²SCAN+rVV10 is typically 20 to 30% too narrow, by our tests.", "With spin–orbit coupling a gap in r²SCAN+rVV10 is usually too narrow, so it needn't be nearer the real one than the gap without."], "values": {"electron_mass_mₑ": 0.35, "electron_masses_by_direction_mₑ": {"along c": 0.31, "along a": 0.33, "along b": 0.4}, "electron_density_of_states_mass_mₑ": 0.74, "effective_density_of_conduction_states_at_300_K_per_cm3": 1.6e+19, "conduction_bottom_at": "near k = (0.42, 0, 0)", "distance_to_the_next_conduction_band_eV": 0.08, "hole_mass_mₑ": 0.33, "hole_masses_by_direction_mₑ": {"along a": 0.14, "along c": 0.48, "along b": 6.5}, "hole_density_of_states_mass_mₑ": 0.85, "effective_density_of_valence_states_at_300_K_per_cm3": 2e+19, "valence_top_at": "Γ", "distance_to_the_next_valence_band_eV": 0.0}, "structure": {"cell": {"a": 4.402, "b": 22.027, "c": 6.228}, "sites": [["In", "2a", 0, 0, 0], ["Al", "4d", 0, 0.2022, 0.0002], ["Al", "4d", 0, 0.3975, 0.9989], ["Sb", "2b", 0, 0.5, 0.2243], ["Sb", "4d", 0, 0.1053, 0.2563], ["Sb", "4d", 0, 0.3, 0.2546]], "relaxed_in": "r²SCAN+rVV10", "starting_structure": "a calculated one, made by putting other elements into a structure from the Materials Project or the Crystallography Open Database and relaxing it with the learned potential PET-OMat"}, "ground_state": {"method": "r²SCAN+rVV10", "program": "dft", "energy_above_hull_meV_per_atom": 3, "magnetic_order": "none"}, "run_times": {"this_property": ["r²SCAN+rVV10 single point with band energies, 6 runs (10 atoms, 25 k-points): from 18 s (bands at 259 k-points) to 57 s (bands at 320 k-points) on 16 vCPUs, summing to 3.4 min.", "BoltzTraP2, band interpolation and Boltzmann transport (10 atoms, 6 bands, 761 irreducible k-points): 35 s on 4 vCPUs (AMD EPYC).", "Together these used 56 vCPU-minutes."]}}